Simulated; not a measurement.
{"material": "amorphous Si₇₂Ca₁₆P₆Ti₆ oxide", "nominal_atomic_percent": {"Ca": 5.57, "O": 65.16, "P": 2.09, "Si": 25.09, "Ti": 2.09}, "how_its_cells_were_made": "The learned potential PET-MAD-S 1.6 cooled 6 melts of about 100 atoms (starting temperature 4100 to 4500 K) at 91 to 98 K/ps, with its pressure corrected to DFT's, to 45% of their starting temperature, and then to 300 K in a few ps. VASP, in r²SCAN+rVV10 without spin, then relaxed each glass's atoms and volume at 0 K. Springs kept the hot anions from pairing. So fast a quench leaves more disorder than a real glass has, and the composition may really crystallise or unmix.", "cell": "Number 4 of 6. One cell's values scatter about the glass's.", "atoms_in_the_cell": {"Ca": 5, "O": 64, "P": 2, "Si": 25, "Ti": 2}, "structure": {"method": "A learned potential's quench, last relaxed in r²SCAN+rVV10 by our DFT code.", "cubic_cell_side_angstrom": 11.122, "positions_angstrom": {"Ca": [[0.92, 7.82, 2.44], [3.71, 10.84, 2.07], [10.68, 7.04, 6.34], [4.76, 10.7, 6.11], [2.45, 5.64, 4.66]], "O": [[10.94, 8.8, 5.01], [0.88, 1.89, 9.6], [0.51, 0.41, 4.85], [2.55, 4.25, 8.74], [5.34, 1.54, 1.36], [5.93, 2.97, 8.15], [9.59, 4.79, 4.7], [3.06, 1.11, 8.37], [7.42, 6.98, 2.17], [5.79, 6.75, 0.14], [1.15, 5.4, 6.59], [3.24, 10.97, 10.99], [3.5, 5.62, 10.68], [5.06, 1.04, 9.9], [5.65, 5.19, 9.13], [6.42, 5.06, 4.74], [9.84, 7.53, 1.88], [6.91, 8.79, 9.32], [4.2, 9.88, 3.97], [9.84, 3.77, 2.37], [8.06, 8.66, 0.44], [9.55, 8.87, 9.42], [1.64, 1.0, 2.59], [3.57, 3.0, 10.98], [10.26, 1.18, 2.02], [8.99, 5.61, 7.2], [10.01, 2.78, 11.1], [10.79, 6.61, 8.99], [6.11, 3.29, 10.65], [2.79, 9.69, 6.62], [2.8, 1.78, 4.78], [9.19, 10.82, 4.49], [0.82, 8.5, 10.57], [7.94, 4.05, 9.22], [2.33, 9.94, 9.26], [5.4, 5.36, 2.29], [6.91, 0.4, 3.2], [0.56, 3.03, 4.1], [2.81, 7.53, 3.71], [1.22, 4.1, 11.0], [4.56, 7.54, 9.1], [5.15, 2.26, 5.75], [7.78, 7.05, 5.6], [10.63, 4.03, 8.95], [0.57, 8.63, 7.87], [4.98, 8.06, 2.25], [3.22, 4.02, 6.28], [7.63, 3.31, 6.25], [6.74, 0.68, 6.83], [8.31, 6.58, 9.93], [6.88, 9.52, 4.93], [6.42, 3.01, 3.19], [0.69, 10.93, 0.32], [4.76, 10.13, 8.59], [0.77, 0.09, 7.63], [5.86, 8.48, 6.97], [0.61, 5.56, 3.39], [5.22, 7.49, 4.74], [7.96, 2.07, 1.37], [4.1, 3.94, 3.95], [0.02, 10.05, 2.78], [8.19, 9.28, 2.72], [2.38, 9.17, 1.27], [1.24, 2.66, 7.13]], "P": [[6.47, 3.87, 9.25], [8.47, 8.08, 1.81]], "Si": [[5.84, 6.81, 1.74], [3.78, 0.04, 9.44], [9.52, 2.49, 1.46], [10.74, 4.33, 3.62], [2.7, 4.23, 10.35], [4.83, 6.29, 10.06], [10.73, 10.23, 4.4], [5.65, 4.38, 3.55], [0.39, 0.19, 1.83], [1.46, 1.44, 8.17], [0.12, 3.2, 10.16], [1.87, 9.8, 10.98], [11.02, 8.17, 9.3], [5.53, 8.73, 8.52], [4.21, 8.3, 3.72], [3.82, 2.95, 5.24], [1.67, 9.83, 7.69], [6.53, 8.02, 5.55], [6.52, 2.22, 6.73], [1.88, 4.16, 7.26], [6.7, 1.73, 2.29], [1.31, 1.6, 4.12], [4.95, 2.17, 10.99], [7.79, 10.33, 3.9], [8.22, 8.17, 10.0]], "Ti": [[8.06, 5.02, 5.65], [9.38, 5.39, 8.91]]}}, "density": {"method": "The volume that VASP's r²SCAN+rVV10 gave after the learned potential's quench.", "known_error": "It was 4% from the measured density (root mean square) in 45 oxide glasses and dense films.", "g_per_cm3": 2.52}, "thermal_conductivity": {"method": "Calculated by the harmonic theory of Allen and Feldman, in r²SCAN+rVV10 without spin, by our plane-wave PAW DFT code. That relaxed the cell's atoms again at its volume, to 0.003 eV/Å, and found its force constants by perturbation theory, at 500 eV and Γ. They were interpolated to 4×4×4 wavevectors, with the long-ranged forces of the Born charges. A mode's diffusivity sums its couplings to the others by the heat flux, and we gave that sum's delta function a Gaussian's standard deviation of 1.5 meV, which is four spacings of the lower half of the modes. The modes have Bose–Einstein statistics, and the structure is frozen at every temperature. Anharmonicity, the long free paths of sound waves, any electrons' heat and a film's interfaces are left out.", "known_error": "It usually reads low, and it failed its check on films. For about 55 bulk oxide glasses at room temperature, it gave a median 0.8 of the measured value, and 0.65 to 1.1 for eight in ten. About a quarter of those were measured as diffusivities, which we multiplied by our own heat capacities. For 19 oxide and nitride films the median was 0.8 too, but that range was 0.5 to 1.6, and it predicted the changes between one laboratory's films no better than assuming none. In–Zn and In–Ga–Zn oxides read 0.45 to 0.75, and no oxide of Hf or Zr could be checked. Other temperatures are nearly unchecked, and the cold values can be much lower still, as Si₃N₄'s was at 100 K.", "at_300_k_w_per_m_k": 0.903, "along_x_y_and_z_at_300_k_w_per_m_k": [0.953, 0.86, 0.895], "by_temperature_w_per_m_k": {"100 K": 0.467, "150 K": 0.639, "200 K": 0.757, "250 K": 0.841, "300 K": 0.903, "400 K": 0.988, "500 K": 1.04, "600 K": 1.08}}, "dielectric_response": {"method": "Perturbation theory in r²SCAN+rVV10 by our DFT code, on a shifted 2×2×2 mesh, with the ions' part from the harmonic modes at Γ. One soft mode can dominate that part in a cell.", "known_error": "These weren't themselves checked against measurements. In 356 oxide cells both constants were a median 2% above those of a method in VASP, whose static constant erred by about 25% against measured oxides. That one was 1.6 to 1.8 times too high for five of nine films with much La or Zr, and only 0.4 to 0.6 of the four highest measured constants, those of Nb₂O₅, SrTa₂O₆, LaLuO₃ and a bismuth borate.", "electronic_dielectric_constant": 2.46, "static_dielectric_constant": 5.91, "mean_born_charges_e": {"Ca": 2.37, "O": -1.73, "P": 3.6, "Si": 3.31, "Ti": 4.32}}, "run_times": ["r²SCAN+rVV10 relaxation, perturbation theory with a field and Allen–Feldman sums in our DFT code (98 atoms): 463 s on 16 vCPUs (AMD EPYC)."]}